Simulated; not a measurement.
{"step": "AlH(CH3)2I* → AlH(CH3)2* + I*", "face": "Al₃Ta(110)", "about": "Part of a network of reactions for the thermal atomic layer deposition of Al3Ta on itself. The slab was cut from the crystal at rev-vdW-DF2's lattice (a = 3.846, c = 8.550 Å), and is 8.1 Å thick, with its lowest 57% of atoms held and Al outermost. In rev-vdW-DF2 it had the lowest surface energy of 23 endings of 9 low-index faces that aren't polar, each in its smallest cell, at chemical potentials midway between those of the film's equilibria with its two neighbouring solids. In rev-vdW-DF2's tests of this slab with Cl, CO and an adatom, a finer k-mesh than the energies' moved an energy of adsorption by up to 0.01 eV (0.7%), a wider cell (where the site was the same) by 0.01 eV (0.6%), and more held layers by 0.04 eV (2.3%), where the percentages are of those energies' mean size.", "method": "Plane-wave PAW DFT in our DFT code. rev-vdW-DF2 made the structures and vibrations, from starts that learned potentials proposed, and r²SCAN+rVV10, optB88-vdW and RPBE are single points on those structures. optB88-vdW is close kin to rev-vdW-DF2, so their agreement shows little, and RPBE has no dispersion, so it binds large fragments too weakly. A star marks what is adsorbed. Each fragment is alone in its cell on a clean face, where a film that grows is crowded and rough. Energies are electronic, with no zero-point energy unless they say so. The slab is Al66Ta18, with its lowest 48 atoms held, in a cell of 1.40 nm² by 27.5 Å, with a dipole correction. Its k-mesh is 2×2 shifted for structures and 3×3 for energies, which are extrapolated from a Gaussian smearing of 0.2 eV. Each energy had a search for lower electronic states. rev-vdW-DF2's also tested for a magnet, and the other methods have spin only where it found one. Wavenumbers are with the slab held still, so by the reduced mass the stretch of a bond to one of its atoms is too low, by up to about half where that atom is much the lighter. Reactants and products are each at their lowest found, and apart, from runs that aren't among those timed here. For a metal complex that any cycle doses, a whole silane, H2, O2, O3 and N2O, that is only among the forms in which it lands from the gas. Atoms count as bonded within 1.22 times the sum of their covalent radii plus 0.1 Å, and hollows of different stacking aren't told apart.", "search": "The learned potential PET-MAD began 18 scans and 40 guesses with the bonds half made, and refined the lowest, which it also tried at 24 other places. Another learned potential climbed from 32 copies of the lowest tops. DFT tried 2 of the lowest paths, and a lower one may exist. Moves between sites and conformers are taken to be faster than the step. One calculator jumped between all these structures, which is the likely cause of any warning on its trajectory's energy.", "known_errors": ["Against 15 barriers of small molecules on Ru, Rh, Ir and NiAl, derived from measurements (three are those of functionals that match molecular beams, one of them RPBE), the mean absolute error was 0.41 eV (46% of the mean size) in rev-vdW-DF2, 0.50 (55%) in r²SCAN+rVV10, 0.35 (39%) in optB88-vdW and 0.16 (18%) in RPBE. On average rev-vdW-DF2 put the 7 from the gas 0.56 eV (77%) too low, the 5 splittings on the surface 0.29 eV (31%) too low and the 3 recombinations 0.28 eV (22%) too high. In rev-vdW-DF2, 29 differences between them of over 0.2 eV (0.87 on average) were 58% off, and 86% had the right sign. So rev-vdW-DF2 missed our pass mark (0.2 eV and 25%, with differences under 50% off and 85% right in sign). RPBE met it. Trends between faces are barely tested. No measured case had a halogen, a precursor or a large ligand, or was on Mo or a silicide.", "In all 26 whole reactions that were checked against tabulated enthalpies (of metal halides, carbonyls and RuO₄), all four methods put the way from the gaseous precursor to the film too far uphill, by a mean 1.6 to 1.9 eV a molecule (47% to 57% of the mean size). Their spread doesn't show this error, and how it's shared among the steps is unknown.", "A random 162 steps were searched again on PET-MAD alone, about three times as hard and from another seed. In rev-vdW-DF2 its top was over 0.1 eV lower (about 14% of a typical barrier) in 24, and that much higher in 11. Only 10 of the lower ones were converged saddles that lead to the products, and those were at most 0.5 eV lower.", "As a test of the program alone, VASP made r²SCAN+rVV10 single points on the same structures for 1099 steps of smaller fragments without spin. Its barriers differed from our DFT code's by a mean 0.004 eV (0.6% of their mean size), and by at most 0.03."], "outcome": "The top is a saddle that was converged on DFT's forces, with a negative curvature along its mode. DFT relaxations from its two sides gave the structures before and after it. Those could stop at 0.05 eV/Å, so either may be a shelf and no true minimum.", "top_above_the_reactants_eV": {"rev-vdW-DF2": 0.4, "r²SCAN+rVV10": 0.3, "optB88-vdW": 0.59, "RPBE": 0.71, "range": "0.41 eV, 82% of their mean size (0.29 eV without RPBE)"}, "reaction_energy_eV": {"rev-vdW-DF2": -0.37, "r²SCAN+rVV10": -0.52, "optB88-vdW": -0.23, "RPBE": -0.22, "range": "0.30 eV, 90% of their mean size (0.29 eV without RPBE)", "signs": "agree"}, "rates": {"about": "By transition-state theory, at kT/h over the highest in free energy of the top and the two sides, with no tunnelling, diffusion or count of equivalent paths. Where two fragments meet, a constant is per site, and is to be multiplied by both coverages. The adsorbate's atoms vibrate harmonically on a rigid slab, with imaginary modes and those under 50 cm⁻¹ raised to that, which understates the entropy of what is loosely bound.", "°C": [200, 300, 400], "forward": {"rev-vdW-DF2_zero_point_change_to_the_top_eV": -0.03, "rev-vdW-DF2_prefactor_over_the_top_at_300_°C_per_s": "5.3e+11", "log10_rate_constant_per_s": {"rev-vdW-DF2": [7.8, 8.5, 9.0], "r²SCAN+rVV10": [8.8, 9.4, 9.7], "optB88-vdW": [5.7, 6.7, 7.5], "RPBE": [4.4, 5.7, 6.6], "range": [4.4, 3.7, 3.1], "range_without_RPBE": [3.1, 2.7, 2.2]}}, "backward": {"rev-vdW-DF2_zero_point_change_to_the_top_eV": -0.03, "rev-vdW-DF2_prefactor_over_the_top_at_300_°C_per_s": "3.8e+12", "log10_rate_constant_per_s": {"rev-vdW-DF2": [4.7, 6.1, 7.1], "r²SCAN+rVV10": [4.2, 5.7, 6.7], "optB88-vdW": [4.0, 5.6, 6.6], "RPBE": [2.9, 4.7, 5.9], "range": [1.8, 1.4, 1.2], "range_without_RPBE": [0.7, 0.5, 0.5]}}}, "in_rev-vdW-DF2": {"apart": {"AlH(CH3)2I*": "H to 1 Al; I to 1 Al", "AlH(CH3)2*": "Al to 2 Al and 1 Ta; C to 1 Al; H to 1 Al", "I*": "I to 2 Al"}, "along_the_path": {"before": {"eV_against_the_top_on_the_structures_mesh": -0.09, "parting_Al1–I11_Å": 2.8, "bonded": "Al to 2 Al and 1 Ta; C to 1 Al; H to 1 Al and 1 Ta; I to 1 Al"}, "top": {"eV_against_the_top_on_the_structures_mesh": 0.0, "parting_Al1–I11_Å": 3.54, "bonded": "Al to 2 Al and 1 Ta; C to 1 Al; H to 1 Ta; I to 2 Al"}, "after": {"eV_against_the_top_on_the_structures_mesh": -0.03, "parting_Al1–I11_Å": 4.23, "bonded": "Al to 3 Al and 1 Ta; C to 1 Al; H to 1 Ta; I to 2 Al"}}, "at_the_top": {"bonds_to_the_slab_Å": {"Al1–Al(s)": [2.6, 2.95], "Al1–Ta(s)": [2.75], "C6–Al(s)": [2.26], "H10–Ta(s)": [1.86], "I11–Al(s)": [2.74, 3.21]}, "own_bonds_Å": {"Al1–C2": 1.97, "Al1–C6": 2.12, "Al1–H10": 1.83}, "bader_charge_e": -1.16, "bader_charges_e": {"Al1": 1.83, "C2": -0.72, "C6": -0.92, "I11": -0.68}, "work_function_eV": {"clean": 4.01, "with_it": 4.09}, "d_band_centre_of_the_bonded_atoms_when_clean_eV": 0.47, "largest_move_of_a_slab_atom_Å": 0.18, "wavenumbers_cm-1": "46i 28 34 70 93 99 118 154 175 191 247 295 380 425 559 607 622 639 680 853 1180 1206 1371 1381 1393 1397 1524 2896 2923 2951 2984 2996 3001", "structure_Å": "Al1 0.00 0.00 1.52; C2 -0.08 1.19 3.09; H3 0.60 2.05 3.00; H4 0.21 0.63 3.99; H5 -1.09 1.58 3.25; C6 -0.77 -1.80 2.34; H7 -1.73 -1.45 2.77; H8 -0.89 -2.88 2.17; H9 0.00 -1.75 3.13; H10 1.54 0.28 0.56; I11 3.00 -1.53 2.62; Ta(s) 0.75 0.19 -1.12; Al(s) -0.64 2.45 -0.01; Al(s) -0.67 -2.08 0.10; Al(s) 2.14 -2.05 0.07; Al(s) 4.83 -1.96 0.02"}}, "run_times": ["a search for a fragment's poses with the learned potential PET-MAD (95 atoms): 520 s on 16 vCPUs (Intel Xeon).", "a search for a step's saddles with the learned potential PET-MAD (95 atoms): 1,143 s on 16 vCPUs (AMD EPYC).", "rev-vdW-DF2 search for a saddle and its ends in our DFT code, with the learned potential PET-MAD choosing the steps, 3 runs (95 atoms): 291 to 1,015 s each on 16 vCPUs (AMD EPYC).", "rev-vdW-DF2 relaxation of a slab in our DFT code (84 atoms): 35 s on 16 vCPUs (AMD EPYC).", "rev-vdW-DF2 single point on a slab in our DFT code, with a search for lower electronic states, 3 runs (84 to 95 atoms): 17 to 296 s each on 16 vCPUs (AMD EPYC).", "r²SCAN+rVV10 single point on a slab in our DFT code, with a search for lower electronic states, 2 runs (84 to 95 atoms): 101 to 679 s each on 16 vCPUs (AMD EPYC, Intel Xeon).", "optB88-vdW single point on a slab in our DFT code, with a search for lower electronic states, 2 runs (84 to 95 atoms): 38 to 68 s each on 16 vCPUs (AMD EPYC).", "RPBE single point on a slab in our DFT code, with a search for lower electronic states, 2 runs (84 to 95 atoms): 43 to 202 s each on 16 vCPUs (AMD EPYC, Intel Xeon).", "searches for saddles and their ends with a learned potential, and not DFT (95 atoms): 20 s on one shared H100.", "rev-vdW-DF2 force constants of an adsorbate by finite differences in our DFT code, 2 runs (95 atoms): 446 to 674 s each on 16 vCPUs (AMD EPYC)."]}